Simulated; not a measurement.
{"formula": "Li2WO4", "space_group": "R-3", "property": "relaxed structure and ground state", "method": {"name": "RPBE", "program": "dft", "in_general": "The crystal is relaxed with density functional theory in a plane-wave PAW code, using RPBE, a GGA functional, with spin. DFT starts from a learned potential's guess (PET-MAD or PET-OMat) where that lies near the starting structure, and from the starting structure too where the guess goes far. A few collinear magnetic orders are tried wherever a moment survives, and the relaxation keeps the starting symmetry unless such an order lowers it. All this is at 0 K, for perfectly ordered crystals, without zero-point energy, spin–orbit coupling, a Hubbard U or long-range dispersion forces."}, "values": {"volume_Å3_per_atom": 14.91, "density_g_per_cm3": 4.16, "formation_energy_eV_per_atom": -2.217, "band_gap_eV": 5.14, "least_direct_gap_eV": 5.16, "magnetic_order": "none"}, "structure": {"cell": {"a": 14.816, "c": 9.881}, "sites": [["Li", "18f", 0.016, 0.2099, 0.4143], ["Li", "18f", 0.0175, 0.2113, 0.085], ["W", "18f", 0.0144, 0.2106, 0.7501], ["O", "18f", 0.0009, 0.3246, 0.7489], ["O", "18f", 0.0823, 0.2099, 0.9009], ["O", "18f", 0.0818, 0.2086, 0.5996], ["O", "18f", 0.0973, 0.2109, 0.2492]], "relaxed_in": "RPBE", "starting_structure": "a measured one from the Crystallography Open Database", "before_relaxation": {"space_group": "R-3", "cell": {"a": 14.361, "c": 9.602}, "sites": [["Li", "18f", 0.014, 0.205, 0.409], ["Li", "18f", 0.027, 0.214, 0.089], ["W", "18f", 0.0204, 0.2157, 0.7493], ["O", "18f", 0.001, 0.3285, 0.7498], ["O", "18f", 0.0909, 0.2147, 0.9007], ["O", "18f", 0.097, 0.2205, 0.5972], ["O", "18f", 0.0995, 0.2112, 0.25]]}}, "measured": ["Measured at an unlisted temperature: a = 14.361 Å and c = 9.602 Å (Zachariasen and Plettinger, Acta Crystallographica 14, 229, 1961; COD 2310515). The relaxed volume is 9.5% larger. In the measured cell, the relaxed fractional coordinates put every atom within 0.20 Å of its measured place. One Li atom's nearest neighbours in the measured crystal include O at 1.80 Å, and in the relaxed one those two lie 2.02 Å apart."], "notes_on_the_results": {"notes": ["Relaxed Li₂WO₄: space group R-3, 42 atoms in the primitive cell, 14.91 Å³ per atom, 4.16 g/cm³", "Neighbours: Li1 and Li2 have 4 O at 2.01 to 2.08 Å [LiO₄ tetrahedron, angles 104 to 116°]. W has 4 O at 1.80 Å [WO₄ tetrahedron]. O1, O2, O3 and O4 have 1 W at 1.80 Å and 2 Li at 2.01 to 2.08 Å. The shortest Li–Li distance is 3.25 Å and Li–W 3.31 Å.", "Formation energy: −2.217 eV per atom, from bcc Li (space group Im-3m), bcc W (space group Im-3m) and O₂ molecules.", "Magnetism: no moments survive from a start with parallel spins.", "Band gap (RPBE): 5.14 eV, indirect, from Γ to the zone-boundary point k = (0.5, 0.5, 0). The least direct gap is 5.16 eV, at a point near k = (0.07, 0.07, 0.2). Here k is in the reciprocal axes of the conventional cell."]}, "run_times": {"this_calculation": ["The learned potential PET-MAD, first guess at the structure, which DFT may not use (42 atoms): 15 s on 4 vCPUs (AMD EPYC).", "RPBE single point, 2 runs (42 atoms): 12 s (4×4×4 k-mesh) and 16 s (3×3×3 k-mesh, spin-polarised) on 16 vCPUs.", "RPBE relaxation (42 atoms, 3×3×3 k-mesh, 6 steps): 11 s on 16 vCPUs (AMD EPYC).", "RPBE single point with band energies, 2 runs (42 atoms, 3×3×3 k-mesh): 10 s (bands at 47 k-points) and 16 s (bands at 50 k-points) on 16 vCPUs (AMD EPYC).", "Together these used 18 vCPU-minutes."]}}